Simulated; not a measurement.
{"formula": "La5C2Cl9", "space_group": "P-1", "property": "electric field gradients and quadrupole couplings", "method": {"name": "r²SCAN", "program": "dft", "known_error": "In our tests on 74 crystals, 83 quadrupole couplings of various elements lay typically 10% from the measured ones, and within 25% four times in five, though small ones can be far off."}, "notes": ["The gradients are for atoms at rest. Vzz is the tensor's principal value of largest size. A coupling is the size of eQVzz/h, for the isotope's tabulated quadrupole moment Q (Stone, IAEA, INDC(NDS)-0833, 2021). A site's number counts its element's sites in the structure's order.", "The remaining notes are on the crystal's structure and ground state.", "The gap of a halide in r²SCAN is typically 25 to 35% too narrow, by our tests."], "caution": "Some of these results are doubtful; see the notes after them.", "values": {"sites": {"La1": {"Vzz_1e21_V_per_m2": -9.77, "asymmetry": 0.96, "isotope": "139La", "quadrupole_coupling_size_MHz": 48.7, "highest_NQR_line_MHz": 9.39}, "La2": {"Vzz_1e21_V_per_m2": -20.9, "asymmetry": 0.25, "isotope": "139La", "quadrupole_coupling_size_MHz": 104, "highest_NQR_line_MHz": 22.1}, "La3": {"Vzz_1e21_V_per_m2": -11.2, "asymmetry": 0.41, "isotope": "139La", "quadrupole_coupling_size_MHz": 55.7, "highest_NQR_line_MHz": 11.7}, "La4": {"Vzz_1e21_V_per_m2": -17.2, "asymmetry": 0.86, "isotope": "139La", "quadrupole_coupling_size_MHz": 85.6, "highest_NQR_line_MHz": 16.9}, "La5": {"Vzz_1e21_V_per_m2": -15.5, "asymmetry": 0.33, "isotope": "139La", "quadrupole_coupling_size_MHz": 77.0, "highest_NQR_line_MHz": 16.3}, "C1": {"Vzz_1e21_V_per_m2": -0.6, "asymmetry": 0.18}, "C2": {"Vzz_1e21_V_per_m2": -0.52, "asymmetry": 0.51}, "Cl1": {"Vzz_1e21_V_per_m2": -8.16, "asymmetry": 0.32, "Vzz_axis": "at 89° to its shortest bond (to La)", "isotope": "35Cl", "quadrupole_coupling_size_MHz": 16.1, "highest_NQR_line_MHz": 8.19}, "Cl2": {"Vzz_1e21_V_per_m2": -8.41, "asymmetry": 0.21, "Vzz_axis": "at 88° to its shortest bond (to La)", "isotope": "35Cl", "quadrupole_coupling_size_MHz": 16.6, "highest_NQR_line_MHz": 8.37}, "Cl3": {"Vzz_1e21_V_per_m2": -3.78, "asymmetry": 0.72, "Vzz_axis": "at 64° to its shortest bond (to La)", "isotope": "35Cl", "quadrupole_coupling_size_MHz": 7.46, "highest_NQR_line_MHz": 4.04}, "Cl4": {"Vzz_1e21_V_per_m2": 2.6, "asymmetry": 0.78, "Vzz_axis": "towards a neighbouring La", "isotope": "35Cl", "quadrupole_coupling_size_MHz": 5.15, "highest_NQR_line_MHz": 2.82}, "Cl5": {"Vzz_1e21_V_per_m2": 4.33, "asymmetry": 0.46, "Vzz_axis": "at 24° to its shortest bond (to La)", "isotope": "35Cl", "quadrupole_coupling_size_MHz": 8.56, "highest_NQR_line_MHz": 4.42}, "Cl6": {"Vzz_1e21_V_per_m2": 4.27, "asymmetry": 0.38, "Vzz_axis": "at 62° to its shortest bond (to La)", "isotope": "35Cl", "quadrupole_coupling_size_MHz": 8.44, "highest_NQR_line_MHz": 4.32}, "Cl7": {"Vzz_1e21_V_per_m2": -2.0, "asymmetry": 0.41, "Vzz_axis": "at 25° to its shortest bond (to La)", "isotope": "35Cl", "quadrupole_coupling_size_MHz": 3.95, "highest_NQR_line_MHz": 2.03}, "Cl8": {"Vzz_1e21_V_per_m2": -4.57, "asymmetry": 0.59, "Vzz_axis": "towards a neighbouring Cl", "isotope": "35Cl", "quadrupole_coupling_size_MHz": 9.02, "highest_NQR_line_MHz": 4.76}, "Cl9": {"Vzz_1e21_V_per_m2": -1.7, "asymmetry": 0.66, "Vzz_axis": "at 88° to its shortest bond (to La)", "isotope": "35Cl", "quadrupole_coupling_size_MHz": 3.35, "highest_NQR_line_MHz": 1.79}, "Cl10": {"Vzz_1e21_V_per_m2": -4.47, "asymmetry": 0.33, "Vzz_axis": "at 89° to its shortest bond (to La)", "isotope": "35Cl", "quadrupole_coupling_size_MHz": 8.84, "highest_NQR_line_MHz": 4.5}}}, "structure": {"cell": {"a": 8.697, "b": 8.742, "c": 12.035, "alpha": 84.74, "beta": 85.6, "gamma": 61.34}, "sites": [["La", "2i", 0.1039, 0.2025, 0.5064], ["La", "2i", 0.1275, 0.7678, 0.7708], ["La", "2i", 0.2058, 0.1818, 0.9934], ["La", "2i", 0.2333, 0.4201, 0.2423], ["La", "2i", 0.3908, 0.9006, 0.283], ["C", "2i", 0.1442, 0.1951, 0.3115], ["C", "2i", 0.1734, 0.1855, 0.1898], ["Cl", "1a", 0, 0, 0], ["Cl", "1f", 0.5, 0, 0.5], ["Cl", "2i", 0.0809, 0.8378, 0.27], ["Cl", "2i", 0.1583, 0.3731, 0.7579], ["Cl", "2i", 0.1742, 0.5519, 0.0053], ["Cl", "2i", 0.2154, 0.8301, 0.5322], ["Cl", "2i", 0.2194, 0.4601, 0.4783], ["Cl", "2i", 0.3924, 0.9159, 0.7765], ["Cl", "2i", 0.4585, 0.8244, 0.0517], ["Cl", "2i", 0.4874, 0.4865, 0.7307]], "relaxed_in": "r²SCAN", "starting_structure": "a measured one from the Crystallography Open Database"}, "ground_state": {"method": "r²SCAN", "program": "dft", "energy_above_hull_meV_per_atom": 0, "magnetic_order": "none"}, "notes_on_the_results": {"notes": ["By Löwdin's projections, Cl1's p orbital along the axis of Vzz holds 1.91 electrons, and the two across it 1.78 each on average; Cl2's p orbital along the axis of Vzz holds 1.92 electrons, and the two across it 1.78 each on average; Cl8's p orbital along the axis of Vzz holds 1.89 electrons, and the two across it 1.81 each on average. These counts move charge from anions to cations, so they compare only between sites with like neighbours, and to about 0.03 electron. In our tests an imbalance of under 0.2 electron followed the gradient poorly.", "Where the asymmetry is near 1, Vzz's sign and axis say little."]}, "run_times": {"this_property": ["r²SCAN single point with electric field gradients (32 atoms, 75 k-points): 35 s on 16 vCPUs (AMD EPYC).", "r²SCAN single point (32 atoms, 75 k-points): 52 s on 16 vCPUs (AMD EPYC).", "Together these used 23 vCPU-minutes."]}}